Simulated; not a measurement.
{"formula": "SrAg2Si2", "space_group": "I4/mmm", "property": "surface energy and work function", "of": {"face": "(1 0 1)", "terminations": ["Ag, with Si at 0.56 Å beneath it as cut", "Sr, with Ag at 1.01 Å beneath it as cut"]}, "method": {"name": "r²SCAN on a slab", "program": "dft", "known_error": "In our r²SCAN tests, work functions were 0.2 eV too low on average and up to 0.7 (37 faces of 16 crystals), and five elements' mean surface energies within 21% of measurement; compounds' are untested."}, "notes": ["The surface stress is rough: in our test on one face of a metal, it went from 0.8 to 1.9 N/m with the mesh and the thickness.", "The cut breaks 16.0 Sr–Ag (3.42 Å), 16.0 Sr–Si (3.31 Å), 8.0 Ag–Ag (3.10 Å) and 8.0 Ag–Si (2.64 Å) bonds per nm², for the two new faces together.", "The slab's two sides differ, so its energy and stress are their means, and any pair of numbers is in the order of the terminations.", "The slab is bare and stoichiometric. A learned potential (PET-OMat) chose its cut and starting positions, from which r²SCAN relaxed it, with its middle held. A reconstruction may have been missed, and no other thickness was tried."], "values": {"mean_surface_energy_J_per_m2": 1.07, "work_function_eV": [4.69, 1.83], "mean_tensile_surface_stress_averaged_over_directions_N_per_m": 0.4, "outer_atoms_move_out_from_slab_middle_A": [{"Ag": -0.31}, {"Sr": -0.2}]}, "structure": {"cell": {"a": 4.386, "c": 10.506}, "sites": [["Sr", "2a", 0, 0, 0], ["Ag", "4d", 0, 0.5, 0.25], ["Si", "4e", 0, 0, 0.3891]], "relaxed_in": "r²SCAN", "starting_structure": "a measured one from the Crystallography Open Database", "slab": {"atoms": 20, "thickness_A": 16.2, "surface_cell": {"a": 4.39, "b": 6.1, "gamma": 111.1}}}, "ground_state": {"method": "r²SCAN", "program": "dft", "energy_above_hull_meV_per_atom": 9, "magnetic_order": "none"}, "notes_on_the_results": {"notes": ["Another cut of this face gives 1.0 J/m²."]}, "run_times": {"this_property": ["The learned potential PET-OMat, first guess at the structure, which DFT may not use (5 atoms): 8 s on 4 vCPUs (Intel Xeon).", "The learned potential PET-OMat, screening and relaxations of candidate slabs, 3 runs (at most 112 atoms): from 23 s (1 face) to 3.4 min (12 faces) on 16 vCPUs, summing to 4.3 min.", "r²SCAN relaxation in a fixed cell, 5 runs (cell with vacuum): from 13 s (15 atoms, 81 k-points, 4 steps) to 54 s (40 atoms, 30 k-points, 4 steps) on 16 vCPUs (AMD EPYC), summing to 3.0 min.", "r²SCAN single point, 6 runs: from 21 s (10 atoms, 1,053 k-points) to 85 s (40 atoms, 63 k-points, cell with vacuum) on 16 vCPUs (AMD EPYC), summing to 4.7 min.", "r²SCAN single point, 4 runs: from 14 s (5 atoms, 13×13×13 k-mesh) to 57 s (5 atoms, 2,025 k-points) on 4 vCPUs (AMD EPYC), summing to 2.5 min.", "Together these used 3.4 vCPU-hours.", "These runs were for 5 cuts of its faces together."]}}